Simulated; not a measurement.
{"formula": "Mg2Zr2Zn15", "space_group": "R-3m", "property": "Bader charges", "method": {"name": "r²SCAN, with Bader's analysis of the density", "program": "our DFT code", "known_error": "In our tests on over 100 crystals, our DFT code's and VASP's mean charges of an element differed by 0.01 e in the median, and by about 0.3 e at most, in perchlorates, where our DFT code's match a calculation with all the electrons."}, "notes": ["Sites are numbered by element in the order of the structure's list, and are given only where an element's atoms differ by 0.05 e or more.", "A Bader charge is not an oxidation state: in a salt it's usually smaller, and in an alloy it also counts how the atoms share the space.", "Our own script averages the atoms' charges, and gives any maximum of the density on a bond between two like atoms of a non-metal or metalloid to those atoms.", "Electrons between the atoms, as in an electride, count as an atom's unless the density has a maximum there."], "values": {"mean_charges_e": {"Mg": 1.52, "Zr": 1.34, "Zn": -0.38}, "charges_of_unlike_sites_e": {"Zn1": -0.52, "Zn2": -0.34, "Zn3": -0.35}, "mean_basin_volumes_Å3": {"Mg": 5.9, "Zr": 17.7, "Zn": 16.1}, "electrons_outside_the_atoms_per_formula_unit": 0.04}, "structure": {"cell": {"a": 8.827, "c": 12.873}, "sites": [["Mg", "6c", 0, 0, 0.1061], ["Zr", "6c", 0, 0, 0.3444], ["Zn", "9d", 0.5, 0, 0.5], ["Zn", "18f", 0.3014, 0, 0], ["Zn", "18h", 0.1595, 0.8405, 0.4828]], "relaxed_in": "r²SCAN", "starting_structure": "a calculated one from the Alexandria database"}, "ground_state": {"method": "r²SCAN", "program": "our DFT code", "energy_above_hull_meV_per_atom": 48, "magnetic_order": "none"}, "notes_on_the_results": {"notes": ["The density has maxima away from the nuclei, whose 0.04 electrons per formula unit belong to no atom."]}, "run_times": {"this_property": ["Our DFT code, r²SCAN single point with Bader charges (19 atoms, 400 k-points): 12 s on 16 vCPUs (AMD EPYC)."]}}